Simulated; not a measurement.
{"formula": "MgVF6", "space_group": "P-1", "property": "quasiparticle band gap", "method": {"name": "G₀W₀ from r²SCAN, without phonons or spin–orbit coupling, but for the values that name the coupling", "program": "VASP 6.6.1", "known_error": "In our tests on 16 magnetic insulators of 3d metals, G₀W₀ from r²SCAN missed the measured gap, mostly an optical one, by 0.35 eV on average and by 1.1 at worst, and was usually too narrow. Our tests of G₀W₀ on magnets broadened the response by 0.4 eV, and not by 0.1 as here, and didn't use VASP's spectral method."}, "notes": ["The d orbitals of V are filled as in the ground state, but neither r²SCAN nor G₀W₀ has a U.", "The least direct gap is taken within one spin.", "Excitations within a partly filled d shell can absorb light far below this gap.", "VASP gives the quasiparticle levels, in the ground state's magnetic order, and our own scripts extrapolate them in k-points and basis and interpolate them between k-points.", "Coordinates of k are in the reciprocal axes of the conventional cell.", "The remaining notes are on the crystal's structure and ground state.", "r²SCAN+U can choose the wrong magnetic order, or give one to a crystal that really has none.", "A U can give moments to a compound with one d electron that really has none, as it does the metal SrVO₃, and VO₂, whose ions really pair.", "With a U, an order of the d orbitals can distort a crystal far more than it really does."], "caution": "Some of these results are doubtful; see the notes after them.", "values": {"band_gap_eV": 3.89, "gap_type": "indirect, but nearly direct", "valence_top_at": "near k = (0.38, 0.38, 0.62)", "conduction_bottom_at": "Γ", "least_direct_gap_eV": 3.92, "least_direct_gap_at": "zone-boundary point k = (0.5, 0.5, 0)", "numerical_error_eV": 0.16, "band_gap_with_spin_orbit_eV": 3.86, "band_gap_in_r²SCAN_eV": 0.83, "distance_between_the_two_spins'_valence_tops_eV": 3.61, "distance_between_the_two_spins'_conduction_bottoms_eV": 0.69, "quasiparticle_weight_at_valence_top": 0.68, "quasiparticle_weight_at_conduction_bottom": 0.68}, "structure": {"cell": {"a": 5.068, "b": 5.091, "c": 5.312, "alpha": 62.1, "beta": 61.61, "gamma": 60.46}, "sites": [["Mg", "1a", 0, 0, 0], ["V", "1h", 0.5, 0.5, 0.5], ["F", "2i", 0.1528, 0.7409, 0.7437], ["F", "2i", 0.2662, 0.6446, 0.2533], ["F", "2i", 0.3612, 0.1617, 0.7358]], "relaxed_in": "r²SCAN+U (U = 1 eV on V)", "starting_structure": "a calculated one from the Materials Project"}, "ground_state": {"method": "r²SCAN+U", "program": "our DFT code", "energy_above_hull_meV_per_atom": 0, "band_gap_eV": 1.38, "magnetic_order": "ferromagnetic", "kind_of_order_is_decided_in_this_method": false}, "notes_on_the_results": {"notes": ["Both edges belong to the majority spin.", "Other k-points, in another valley or along a flat band, lie so near an edge in energy that whether the gap is direct is too close to tell.", "The valence top of the majority spin lies 3.61 eV above the other spin's, and the conduction bottom of the majority spin lies 0.69 eV below the other spin's. The two bottoms lie 0.74 eV apart in r²SCAN+U and 0.71 eV apart in r²SCAN.", "By their charge within the atoms' spheres, at the nearest k-points that were calculated, the states at the top are 73% V d and 19% F p, and those at the bottom 79% V d and 11% F p. Those at the other spin's bottom are 79% V d and 11% F p. In these runs r²SCAN's own gap is 0.83 eV. The electrons' permittivity ε∞, in the RPA on r²SCAN's orbitals, is 2.3 on the finest mesh. The quasiparticles' weights Z are 0.68 at the top and 0.68 at the bottom.", "Convergence: meshes of 8 and 12 k-points, with the screening and the empty bands cut off at 100 eV, put the two edge states 3.73 eV apart. Extrapolating the mesh changes that by +0.06 eV, and extrapolating the basis by +0.09 eV. These steps are numerical, and only their sum is G₀W₀'s gap. The basis's effect was found on a coarse mesh, with cutoffs of up to 400 eV, and carried to these states by a fit on their orbitals. The gap's numerical error is about ±0.16 eV, mostly from the k-mesh. The error of the conduction bottoms' distance is about ±0.19 eV.", "With spin–orbit coupling and the spins along c, the gap is 3.86 eV and the two spins' conduction bottoms lie 0.71 eV apart. The shifts are those of like states in self-consistent r²SCAN+U, at the edges' k-points and others near them in energy. That run has a U of 4 eV, starts from the collinear filling of the d orbitals, and tries no other.", "The main G₀W₀ runs broaden the response by 0.1 eV, on 512 frequencies, and find the self-energy by VASP's spectral method, with their GW step on an unpatched build. Those for the basis's effect, of which only the differences are used, broaden it by 0.4 eV, on 128, without that method. The numerical error has no term for either broadening, which can leave the gap too wide where the starting gap is narrow.", "The numerical error leaves out that of the integral over frequency in the basis's runs, which is least accurate for empty d levels.", "The remaining notes are on the crystal's structure and ground state.", "The crystal's relaxation began in space group R-3 with 8 atoms in the primitive cell, and didn't keep that symmetry.", "The magnetic order is undecided, since the lowest states are too close to rank with confidence.", "The gap depends on the order: in r²SCAN+U and on the same k-points, another state, with opposed spins and no net moment, has a gap that is 0.06 eV wider."]}, "run_times": {"this_property": ["Our DFT code, r²SCAN+U single point with band energies (8 atoms, 384 k-points, bands at 4 k-points, spin-polarised): 17 s on 16 vCPUs (Intel Xeon)."]}}